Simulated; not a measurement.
{"formula": "CdGeP2", "space_group": "I-42d", "property": "relaxed structure and ground state", "method": {"name": "optB88-vdW", "program": "VASP 6.6.1", "in_general": "The crystal is relaxed with density functional theory in VASP, a plane-wave PAW code, using optB88-vdW, a nonlocal van der Waals functional, with spin. DFT starts from a learned potential's guess (PET-MAD or PET-OMat) where that lies near the starting structure, and from the starting structure too where the guess goes far. A few collinear magnetic orders are tried wherever a moment survives, and the relaxation keeps the starting symmetry unless such an order lowers it. All this is at 0 K, for perfectly ordered crystals, without zero-point energy, spin–orbit coupling or a Hubbard U. VASP gives the energies, forces and stresses, and our own optimiser moves the atoms and the cell, with the stress corrected for the finite cutoff."}, "values": {"volume_Å3_per_atom": 23.02, "density_g_per_cm3": 4.45, "formation_energy_eV_per_atom": -0.111, "band_gap_eV": 0.53, "least_direct_gap_eV": 0.53, "magnetic_order": "none"}, "structure": {"cell": {"a": 5.8, "c": 10.95}, "sites": [["Cd", "4a", 0, 0, 0], ["Ge", "4b", 0, 0, 0.5], ["P", "8d", 0.281, 0.25, 0.125]], "relaxed_in": "optB88-vdW", "starting_structure": "a measured one from the Crystallography Open Database", "before_relaxation": {"space_group": "I-42d", "cell": {"a": 5.738, "c": 10.765}, "sites": [["Cd", "4a", 0, 0, 0], ["Ge", "4b", 0, 0, 0.5], ["P", "8d", 0.2839, 0.25, 0.125]]}}, "measured": ["Measured at an unlisted temperature: a = 5.738 Å and c = 10.765 Å (Zeitschrift für Kristallographie 155, 319, 1981; COD 8103559). The relaxed volume is 3.9% larger. In the measured cell, the relaxed fractional coordinates put every atom within 0.02 Å of its measured place."], "notes_on_the_results": {"notes": ["Relaxed CdGeP₂: space group I-42d, 8 atoms in the primitive cell, 23.02 Å³ per atom, 4.45 g/cm³", "Neighbours: Cd has 4 P at 2.58 Å [CdP₄ tetrahedron, angles 106 to 116°]. Ge has 4 P at 2.36 Å [GeP₄ tetrahedron]. P has 2 Ge at 2.36 Å and 2 Cd at 2.58 Å. The shortest Cd–Cd distance is 3.99 Å, Cd–Ge 3.99 Å and Ge–Ge 3.99 Å.", "Formation energy: −0.111 eV per atom, from hcp Cd (space group P6_3/mmc), Ge (space group Fd-3m) and black P (space group Cmce; measured enthalpies start from red P or else from white P, which lies higher).", "Magnetism: no moments survive from a start with parallel spins.", "Band gap (optB88-vdW): 0.53 eV, direct, at Γ."]}, "run_times": {"this_calculation": ["VASP, optB88-vdW single point, 3 runs (8 atoms): from 27 s (32 k-points, spin-polarised, light settings) to 50 s (128 k-points) on 16 vCPUs, summing to 2.1 min.", "The learned potential PET-OMat, finite-difference Hessian to precondition DFT's relaxation (8 atoms): 9 s on 4 vCPUs (AMD EPYC).", "VASP, optB88-vdW relaxation (8 atoms, 75 k-points, 3 steps): 76 s on 16 vCPUs (AMD EPYC).", "VASP, optB88-vdW single point with band energies (8 atoms, 5×5×5 k-mesh, bands at 73 k-points): 1.9 min on 16 vCPUs (AMD EPYC).", "Together these used 85 vCPU-minutes."]}}